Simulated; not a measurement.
{"formula": "Na3HoSi2O7", "space_group": "P6_3/m", "property": "elastic stiffness", "method": {"name": "r²SCAN, from the stresses under small strains with the atoms relaxed, at 0 K", "program": "our DFT code", "known_error": "In our tests of r²SCAN on semiconductors and insulators without moments, the bulk modulus was typically 6% from the measured one (167 crystals), and the shear modulus 4%, mostly too high (57)."}, "notes": ["The remaining notes are on the crystal's structure and ground state.", "Ho is calculated as trivalent, with its 4f electrons held in the core, so their moment and levels are left out. Its PAW file is pslibrary's, regenerated with an added f projector that was set by agreement with VASP.", "The gap in r²SCAN is usually too narrow, but the 4f levels that are left out, above all Pr's and Tb's, can really lie inside a wide gap, and make the real one narrower still."], "caution": "Some of these results are doubtful; see the notes after them.", "structure": {"cell": {"a": 9.393, "c": 13.703}, "sites": [["Na", "2b", 0, 0, 0], ["Na", "2c", "1/3", "2/3", 0.25], ["Na", "2d", "2/3", "1/3", 0.25], ["Na", "12i", 0.0144, 0.3311, 0.0878], ["Ho", "2a", 0, 0, 0.25], ["Ho", "4f", "1/3", "2/3", 0.0195], ["Si", "12i", 0.0183, 0.3457, 0.6406], ["O", "6h", 0.4174, 0.3153, 0.25], ["O", "12i", 0.0498, 0.8505, 0.1394], ["O", "12i", 0.1246, 0.6096, 0.1215], ["O", "12i", 0.1702, 0.44, 0.5645]], "relaxed_in": "r²SCAN", "starting_structure": "a measured one from the Crystallography Open Database"}, "values": {"bulk_modulus_GPa": null, "shear_modulus_GPa": null, "young_modulus_GPa": null, "poisson_ratio": null, "elastically_stable": null, "elastic_constants_GPa": null, "density_g_per_cm3": 3.83}, "ground_state": {"method": "r²SCAN", "program": "our DFT code", "energy_above_hull_meV_per_atom": 11, "magnetic_order_without_4f_moments": "none"}, "notes_on_the_results": {"notes": ["A strain of about 1% moves atoms by up to 0.36 Å, too far for the stresses to be taken as linear in it, so there are no reliable elastic constants. The crystal is very soft along that motion, or unstable. Atoms of the site Na3, counting that element's sites in the structure's order, move furthest, one of them roughly along c, under the strain ε₁ = −1%, ε₄ = −1.5% (x along a and y in the plane of a and b).", "A linear fit to the stresses all the same gives, in GPa, C₁₁ = 151, C₁₂ = 58.1, C₁₃ = 32.4, C₃₃ = 147, C₄₄ = 37.6 (atoms relaxed under strains of about 1%, x along a and y in the plane of a and b). Hill's mean of those gives a bulk modulus of 76.9 GPa and a shear modulus of 45.2 GPa. These numbers may be far off, and don't count as results."]}, "run_times": {"this_property": ["Our DFT code, r²SCAN relaxation in a fixed cell for the elastic constants, 4 runs (78 atoms, 3×3×3 k-mesh): from 64 s (6 steps) to 5.5 min (10 steps) on 16 vCPUs (Intel Xeon), summing to 11 min."]}}